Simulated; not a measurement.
{"formula": "NaFeZr2F11", "space_group": "C2/m", "property": "refractive index and optical absorption", "method": {"name": "r²SCAN+U by independent particles, moved to HSE06's gap, without excitons, local fields, phonons or spin–orbit coupling", "program": "dft", "known_error": "We have no test on magnets, and in our tests on 54 other crystals with direct gaps over 1.2 eV, it missed the refractive index measured below the gap by 3% on average."}, "notes": ["In a magnet one shift for all transitions is crude, and those within an ion's own shell, which colour many such crystals, are missing.", "The onsets share the error of HSE06's gap. In our tests on 44 magnetic insulators of 3d metals, HSE06 missed the measured gap, mostly an edge of absorption, by 0.7 eV on average, and was usually too wide.", "The remaining notes are on the crystal's structure and ground state.", "In our tests on five chlorides and bromides, the gap in r²SCAN with a U was up to 1.5 eV too narrow. We have tested no fluoride, whose gap may be several eV too narrow.", "r²SCAN+U can choose the wrong magnetic order, or give one to a crystal that really has none."], "caution": "The crystal's structure or ground state is in some doubt; see the notes after the results.", "structure": {"cell": {"a": 9.152, "b": 6.764, "c": 7.823, "beta": 116.49}, "sites": [["Na", "2a", 0, 0, 0], ["Fe", "2c", 0, 0, 0.5], ["Zr", "4i", 0.4948, 0, 0.7654], ["F", "2d", 0, 0.5, 0.5], ["F", "4g", 0, 0.3294, 0], ["F", "4i", 0.2457, 0, 0.6514], ["F", "4i", 0.267, 0, 0.1068], ["F", "8j", 0.0188, 0.2078, 0.3094]], "relaxed_in": "r²SCAN+U (U = 2.5 eV on Fe)", "starting_structure": "a measured one from the Crystallography Open Database"}, "values": {"refractive_index_at_long_wavelengths": 1.5, "electronic_permittivity": 2.24, "refractive_index_at_589_nm": 1.51, "refractive_index_at_589_nm_by_polarisation": {"along c": 1.49, "along b": 1.52, "perpendicular to the bc plane": 1.52}, "birefringence_at_long_wavelengths": 0.025, "birefringence_at_589_nm": 0.027, "abbe_number": 61, "onset_of_direct_absorption_at_1_per_μm_eV": 4.93, "onset_above_band_gap_eV": 1.13, "onset_of_direct_absorption_at_10_per_μm_eV": 8.11, "direct_absorption_at_589_nm_per_μm": 0, "efficiency_of_an_ideal_solar_cell_0.5_μm_thick_by_direct_absorption_percent": 0.0}, "ground_state": {"method": "r²SCAN+U", "program": "dft", "energy_above_hull_meV_per_atom": 3, "magnetic_order": "antiferromagnetic", "kind_of_order_is_decided_in_this_method": false}, "notes_on_the_results": {"notes": ["Every transition is moved up by 0.70 eV, which makes the least direct gap 3.80 eV, as in HSE06. That is also its band gap.", "The transition across r²SCAN+U's least direct gap is forbidden or nearly so: its Kane energy 2|p|²/m is under 0.01 eV. No transition at that point up to 3.0 eV higher has a mean Kane energy of 1 eV.", "Direct absorption that is under 1 per μm, but can still matter in a thick piece, begins at the least direct gap of 3.80 eV.", "Some polarisation reaches 1 per μm at 4.91 eV, and each has done so by 6.26 eV. But they don't all reach it at once until 6.78 eV.", "Up to 11 eV, the mean ε₂, smoothed, has peaks of 2.7 at 8.9 eV and 1.9 at 10.0 eV.", "The remaining notes are on the crystal's structure and ground state.", "The magnetic order is undecided, since the lowest states are too close to rank with confidence.", "The gap depends on the order: in r²SCAN+U and on the same k-points, another state, with a net moment of 4.0 μB per formula unit, has a gap that is 0.05 eV narrower."]}, "run_times": {"this_property": ["HSE06 single point with band energies (30 atoms, 12 k-points, bands at 6 k-points, spin-polarised): 85 s on 16 vCPUs (AMD EPYC).", "r²SCAN+U single point with independent-particle optics, 2 runs (30 atoms, 96 k-points, spin-polarised): 2.4 min (1 k-point for the optics, 78 empty bands) and 95 min (122 empty bands) on 16 vCPUs (AMD EPYC).", "Together these used 26 vCPU-hours."]}}